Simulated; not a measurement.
{"formula": "HfPt", "space_group": "Cmcm", "property": "surface energy and work function", "of": {"face": "(0 1 0)", "termination": "Hf, with Pt at 0.51 Å beneath it as cut"}, "method": {"name": "r²SCAN on a slab", "program": "dft", "known_error": "In our r²SCAN tests, work functions were 0.2 eV too low on average and up to 0.7 (37 faces of 16 crystals), and five elements' mean surface energies within 21% of measurement; compounds' are untested."}, "notes": ["The surface stress is rough: in our test on one face of a metal, it went from 0.8 to 1.9 N/m with the mesh and the thickness.", "The cut breaks 27.7 Hf–Hf (3.52 Å) and 13.8 Hf–Pt (2.74 Å) bonds per nm², for the two new faces together.", "The slab is bare and stoichiometric. A learned potential (PET-OMat) chose its cut and starting positions, from which r²SCAN relaxed it. A reconstruction may have been missed, and no other thickness was tried.", "The values leave out spin–orbit coupling."], "structure": {"cell": {"a": 3.381, "b": 10.321, "c": 4.277}, "sites": [["Hf", "4c", 0, 0.1421, 0.25], ["Pt", "4c", 0, 0.4074, 0.25]], "relaxed_in": "r²SCAN", "starting_structure": "a calculated one from the Materials Project", "slab": {"atoms": 12, "thickness_A": 15.5, "surface_cell": {"a": 3.38, "b": 4.28, "gamma": 90.0}}}, "values": {"surface_energy_J_per_m2": 1.85, "work_function_eV": 4.09, "tensile_surface_stress_averaged_over_directions_N_per_m": 1.9, "outer_atoms_move_out_from_slab_middle_A": {"Hf": -0.13}}, "ground_state": {"method": "r²SCAN", "program": "dft", "energy_above_hull_meV_per_atom": 0, "magnetic_order": "none"}, "notes_on_the_results": {"notes": ["Another cut of this face gives 1.87 J/m²."]}, "run_times": {"this_property": ["The learned potential PET-OMat, first guess at the structure, which DFT may not use (4 atoms): 10 s on 4 vCPUs (AMD EPYC).", "The learned potential PET-OMat, screening and relaxations of candidate slabs, 4 runs (at most 112 atoms): from 20 s (1 face) to 2.1 min (12 faces) on 16 vCPUs, summing to 3.2 min.", "r²SCAN relaxation in a fixed cell, 3 runs (cell with vacuum): from 37 s (12 atoms, 99 k-points, 4 steps) to 2.5 min (20 atoms, 66 k-points, 5 steps) on 4 vCPUs, summing to 3.8 min.", "r²SCAN relaxation in a fixed cell (16 atoms, 121 k-points, cell with vacuum, 4 steps): 28 s on 16 vCPUs (AMD EPYC).", "r²SCAN single point, 6 runs: from 41 s (4 atoms, 16×16×16 k-mesh) to 5.8 min (20 atoms, 128 k-points, cell with vacuum) on 4 vCPUs, summing to 13 min.", "r²SCAN single point (16 atoms, 256 k-points, cell with vacuum): 36 s on 16 vCPUs (AMD EPYC).", "Together these used 2.3 vCPU-hours.", "These runs were for 4 cuts of its faces together."]}}